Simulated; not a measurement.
{"formula": "RbPuSnCl6", "space_group": "P312", "property": "magnetic ground state among collinear orders", "method": {"name": "r²SCAN+U (U = 1 eV on Pu)", "program": "dft", "known_error": "Our tests don't give its error for the magnetic order of a compound of Np or Pu, and it can choose the wrong order, or give one to a crystal that really has none."}, "notes": ["The moments are spins alone, and a site's is that within a sphere whose radius is about 0.4 of its atom's shortest bond.", "The values with spin–orbit coupling rest on a further run, with no atom moved and the spins started along c. All the others leave it out. A small change in an actinide's spin doesn't show that the coupling matters little.", "The moments on plutonium are the spins alone, without the orbital moment, which opposes the spin and is usually as large or larger. The real moments on plutonium, and their order, may be quite different, or they may vanish. With five 5f electrons plutonium's real moment is about 1 μB at most, and with six it is zero, so a larger spin here doesn't mean a larger real moment.", "With spin–orbit coupling a gap in r²SCAN+U is usually too narrow, so it needn't be nearer the real one than the gap without."], "caution": "Some of these results are doubtful; see the notes after them.", "values": {"magnetic_order": "ferromagnetic", "kind_of_order_is_decided_in_this_method": false, "net_moment_μB_per_formula_unit": 5.0, "magnetisation_T": 0.18, "site_moments_μB": {"Pu": 4.72}, "with_spin_orbit": {"sizes_of_spin_moments_μB": {"Pu": 4.56}, "net_spin_moment_μB_per_formula_unit": 4.86}, "without_it_on_the_same_k_points": {"sizes_of_spin_moments_μB": {"Pu": 4.72}, "net_spin_moment_μB_per_formula_unit": 5.0}}, "structure": {"cell": {"a": 7.368, "c": 6.865}, "sites": [["Rb", "1a", 0, 0, 0], ["Pu", "1d", "1/3", "2/3", 0.5], ["Sn", "1f", "2/3", "1/3", 0.5], ["Cl", "6l", 0.0108, 0.3739, 0.2773]], "relaxed_in": "r²SCAN+U (U = 1 eV on Pu)", "starting_structure": "a calculated one from the Alexandria database"}, "ground_state": {"method": "r²SCAN+U", "program": "dft", "energy_above_hull_meV_per_atom": 39}, "notes_on_the_results": {"notes": ["The lowest orders that were compared lie within 1 meV per magnetic atom of each other, so in this method the crystal would order only below about 10 K, if at all, unless other pairs of spins couple more strongly.", "The magnetic order is undecided, since the lowest states are too close to rank with confidence. One of them has opposed spins and no net moment, and the values are for another.", "This is the lowest state found from six collinear starts. With the full k-points, and relaxed only where that promised a gain, the best other state, in which the share of Pu–Pu pairs that are opposed is all at 6.87 Å, none at 7.33 Å and none at 7.38 Å, lies within 0.1 meV per Pu of it.", "An order of the f orbitals strains the crystal by up to 0.7% and shifts atoms by up to 0.05 Å, which is averaged out in the structure that is given. Before that averaging, Pu has 6 Cl (2 at 2.72, 2 at 2.74 and 2 at 2.76 Å).", "The electrons with a U may settle in several states, and this is the lowest that a search found in this cell. The orbitals with a U have less symmetry than the starting structure, and the atoms were free to follow. A run that starts from free atoms' orbitals, with high parallel spins, ends instead in a metal. That lies 58 meV per atom above the lowest state that a search of the orbitals finds, with both on a starting guess that a learned potential had relaxed and DFT hadn't."]}}